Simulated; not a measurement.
{"formula": "WMo2Se2S4", "space_group": "P3m1", "property": "surface energy and band edges", "of": {"face": "(0 0 0 1)", "terminations": ["Se, with Mo at 1.69 Å, Se at 3.38 Å, S at 6.57 Å and W at 8.11 Å beneath it as cut", "S, with Mo at 1.54 Å, S at 3.09 Å and S at 6.79 Å beneath it as cut"]}, "method": {"name": "r²SCAN+rVV10 on a slab, with HSE06 for the band edges that are marked so", "program": "dft", "known_error": "In our tests on ten faces, ionisation energies were on average 0.4 eV off in HSE06 and 0.8 in r²SCAN, and up to 1.1 and 1.7 too low (MgO), and seven faces' affinities 0.3 and 0.4 eV off on average, and up to 0.9 and 1.2; the surface energy is untested."}, "notes": ["Layers, chains or molecules can stay where they began, with forces under the limit, so the outer atoms' moves are unsure.", "The cut breaks no bond between nearest neighbours.", "The slab's two sides differ, so its energy and stress are their means, and any pair of numbers is in the order of the terminations.", "The slab is bare and stoichiometric. A learned potential (PET-OMat) chose its cut, and r²SCAN+rVV10 relaxed it from the crystal's own positions, with its middle held. A reconstruction may have been missed.", "The values leave out spin–orbit coupling."], "caution": "Some of these results are doubtful; see the notes after them.", "values": {"mean_surface_energy_J_per_m2": 0.2, "cleavage_energy_meV_per_A2": 24.8, "ionisation_energy_eV": [5.37, 5.39], "electron_affinity_eV": [4.56, 4.58], "ionisation_energy_hse06_eV": [5.57, 5.58], "electron_affinity_hse06_eV": [4.43, 4.43], "mean_tensile_surface_stress_averaged_over_directions_N_per_m": 0.0, "outer_atoms_move_out_from_slab_middle_A": [{"Se": 0.01}, {"S": 0.02}]}, "structure": {"cell": {"a": 3.212, "c": 19.619}, "sites": [["W", "1a", 0, 0, 0], ["Mo", "1a", 0, 0, 0.3461], ["Mo", "1b", "1/3", "2/3", 0.6725], ["Se", "1a", 0, 0, 0.5864], ["Se", "1a", 0, 0, 0.7587], ["S", "1b", "1/3", "2/3", 0.0789], ["S", "1b", "1/3", "2/3", 0.2674], ["S", "1b", "1/3", "2/3", 0.4248], ["S", "1b", "1/3", "2/3", 0.921]], "relaxed_in": "r²SCAN+rVV10", "starting_structure": "a calculated one from the Alexandria database", "slab": {"atoms": 18, "thickness_A": 39.2, "surface_cell": {"a": 3.21, "b": 3.21, "gamma": 120.0}}}, "ground_state": {"method": "r²SCAN+rVV10", "program": "dft", "energy_above_hull_meV_per_atom": 20, "magnetic_order": "none"}, "notes_on_the_results": {"notes": ["Those differ slightly, which adds to the error of any difference between the runs, and can by itself fail a check.", "Another cut of this face gives 0.2 J/m², as the mean of its two sides.", "The remaining notes are on the crystal's structure and ground state.", "At its size, the gap in r²SCAN+rVV10 is typically 20 to 40% too narrow, by our tests, and can be under half the real one."]}, "run_times": {"this_property": ["The learned potential PET-OMat, first guess at the structure, which DFT may not use (9 atoms): 9 s on 4 vCPUs (AMD EPYC).", "The learned potential PET-OMat, screening and relaxations of candidate slabs (at most 128 atoms, 15 faces): 5.5 min on 16 vCPUs (AMD EPYC).", "r²SCAN+rVV10 single point, 9 runs: from 8 s (9 atoms, 25 k-points, cell with vacuum) to 28 s (18 atoms, 81 k-points, cell with vacuum) on 4 vCPUs (AMD EPYC), summing to 2.6 min.", "r²SCAN+rVV10 relaxation in a fixed cell, 2 runs (9 atoms, 49 k-points, cell with vacuum, 4 steps): 18 to 19 s each on 4 vCPUs (AMD EPYC).", "r²SCAN+rVV10 relaxation in a fixed cell, 2 runs (18 atoms, 49 k-points, cell with vacuum, 2 steps): 12 to 13 s each on 16 vCPUs (AMD EPYC).", "r²SCAN+rVV10 single point with band energies, 2 runs (18 atoms, 81 k-points, bands at 19 k-points, cell with vacuum): 8 to 12 s each on 16 vCPUs (AMD EPYC).", "r²SCAN+rVV10 single point with band energies (9 atoms, 144 k-points, bands at 1 k-point): 13 s on 4 vCPUs (AMD EPYC).", "HSE06 single point with band energies (9 atoms, 144 k-points, bands at 4 k-points): 56 s on 16 vCPUs (AMD EPYC).", "HSE06 single point (9 atoms, 144 k-points): 42 s on 16 vCPUs (AMD EPYC).", "HSE06 single point, 2 runs (9 atoms, 25 k-points, cell with vacuum): 14 s each on 16 vCPUs (AMD EPYC).", "Together these used 2.5 vCPU-hours.", "These runs were for 2 cuts of its faces together."]}}